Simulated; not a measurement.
{"formula": "NiPt2", "space_group": "I4/mmm", "property": "orbital make-up of the electronic states", "method": {"name": "r²SCAN, with Löwdin's projections of the states", "program": "our DFT code", "known_error": "In our tests on 61 crystals, our DFT code and VASP agreed within 0.05 eV on a centre and 1 point on a share nine times in ten, but another choice of orbitals often changes a share by 10 to 60% of itself, and typically moves a centre by 0.1 eV, or by 0.3 for an early metal's d and 0.7 for a metal's p."}, "notes": ["Our DFT code projects the states on free atoms' orbitals, made orthogonal by Löwdin's method, and our own script averages over energy, so counts and shares are approximate.", "A shell's centre is the mean energy of the middle 80% of its filled states, over all its element's atoms, and its marks are the means around their 10% and 90% points. Its count includes its share of the bonds, so a formally empty shell has one too.", "Energies are from the Fermi level, and states are counted down to −12 eV. A shell may have gaps between its marks, so its centre is a mean and needn't be a level. Weight in a distant band can pull a mark far out, and the centre too.", "Densities of states are of both spins, and are converged to about 5%, except beside narrow peaks and in dips. Those at the Fermi level are averaged over about 0.1 eV, so beside a steep edge they take in its tail.", "The rest of the states lies in shells that aren't named, such as most elements' outer s, or in no orbital, as between the atoms. Most metals' empty p shells aren't projected on, so their neighbours' counts and shares take in part of that weight.", "These states are calculated without spin–orbit coupling, which would split Pt 5d.", "The remaining notes are on the crystal's structure and ground state.", "r²SCAN can give a metal moments that are too large, or that the real one lacks, and can choose the wrong order."], "structure": {"cell": {"a": 2.738, "c": 11.101}, "sites": [["Ni", "2a", 0, 0, 0], ["Pt", "4e", 0, 0, 0.3438]], "relaxed_in": "r²SCAN", "starting_structure": "a calculated one from the Alexandria database"}, "values": {"filled_shells": {"Ni 3d": {"electrons_per_atom": 8.7, "centre_eV": -2.31, "lower_mark_eV": -4.6, "upper_mark_eV": -0.6}, "Pt 5d": {"electrons_per_atom": 9.0, "centre_eV": -3.48, "lower_mark_eV": -6.0, "upper_mark_eV": -0.9}}, "states_at_the_fermi_level_per_eV_per_atom": 0.75, "mean_states_per_eV_per_atom_in_ranges_from_the_fermi_level": {"−1.5 to 0 eV": 1.49, "−0.3 to 0 eV": 0.81, "0 to 0.3 eV": 0.77, "0 to 1.5 eV": 0.6}, "shares_at_the_fermi_level_percent": {"Pt 5d": 47, "Ni 3d": 42, "the rest": 11}, "states_at_the_fermi_level_per_eV_per_atom_of_its_element": {"Ni 3d": 0.95, "Pt 5d": 0.53}}, "ground_state": {"method": "r²SCAN", "program": "our DFT code", "energy_above_hull_meV_per_atom": 0, "magnetic_order": "ferromagnetic"}, "notes_on_the_results": {"notes": ["Within 1.5 eV of the Fermi level the density of states, per eV and atom and averaged over about 0.1 eV, is highest (2.04) at −1.30 eV. Within 1.5 eV of the Fermi level it is lowest (0.25) at the upper end of that range."]}, "run_times": {"this_property": ["Our DFT code, r²SCAN single point with density of states (3 atoms, 13×13×13 k-mesh, 25×25×25 k-mesh for the density of states, spin-polarised): 21 s on 16 vCPUs (AMD EPYC)."]}}